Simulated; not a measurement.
{"material": "amorphous Ge₄₅Te₅₅", "family": "selector and phase-change alloys", "design": {"base": "Te", "second": "Ge", "second_percent": 45, "third": null, "third_percent": 0, "fourth": null, "fourth_percent": 0}, "nominal_atomic_percent": {"Ge": 45.0, "Te": 55.0}, "method": "One cell of this glass, which learned potentials quenched from the melt and DFT then relaxed. One cell's values scatter about the glass's. The melts were cooled under a load, which was chosen to bring six trial glasses near their measured densities. So fast a quench leaves more disorder than a real glass has, and the composition may really crystallise or unmix. VASP then calculated the cells in r²SCAN+rVV10 at one k-point, without spin. A cell counts as relaxed if no force is over 0.15 eV/Å. A learned potential proposes how the ions follow a strain or a field, and directions in which it slides are pinned. That can leave one cell's modulus a fifth too high. The moduli are Voigt's averages, an upper bound. Neighbours are counted within 0.4 Å of the sum of their covalent radii but not across four-membered rings, and their means are over the atoms. The mean bond length averages each kind of bond's median. The formation energy is from the elements' crystals and molecules, whose runs had their own cutoff and k-meshes, with no correction. The electrons' responses are plain r²SCAN's. The spectrum is of independent electrons on a finer mesh, with the empty bands raised by HSE06's shift. Tauc's line is fitted where α is 100,000 to 400,000 per cm. The index is at 1550 nm, from that spectrum alone. The index leaves out the defects' absorption, below the Tauc gap or under 0.25 eV in r²SCAN. A nearly gapless cell's index can be a fifth from the others'.", "check_against_measurements": {"summary": "Against measurements on chalcogenide films and glasses, this method's mean error, and its root-mean-square error in a change, were: density 3% low and 4% (32 cases, and 1 with no value); Young's modulus 14% low and 20% (32 cases); index 7% high and 11% (18 cases); dielectric constant κ 4% high and 24% (8 cases, and 2 with no value); Tauc gap 22% low and 29% (27 cases). Over amorphous materials of all sorts, they were 1% high and 2% for 50 bond lengths, and 1% high and 13% for 53 coordination numbers. Between like materials the Tauc gap did no better than predicting no change. There were too few cases to judge dielectric constant κ. No formation energy or thermal conductivity was compared.", "properties": {"density": {"bar": "met", "least_change_taken_as_resolved": "10%"}, "Young's modulus": {"bar": "missed, with an error in a change of 20%, against a bar of 13% and 44% for predicting no change", "least_change_taken_as_resolved": "22%"}, "refractive index": {"bar": "missed, with an error in a change of 11%, against a bar of 3.5% and 22% for predicting no change", "least_change_taken_as_resolved": "13%"}, "mean bond length": {"bar": "missed, with an error in a change of 2.7% among films, against a bar of 2% and 22% for predicting no change", "least_change_taken_as_resolved": "4%"}, "mean coordination number": {"bar": "missed, with an error in a change of 13% (15% among films), against a bar of 10% and 69% for predicting no change", "least_change_taken_as_resolved": "17%"}}, "failed": {"Tauc gap, between like materials": "an error in a change of 29%, against a bar of 9% and 24% for predicting no change"}}, "atoms_in_the_cell": {"Ge": 45, "Te": 55}, "density_g_per_cm3": 5.513, "youngs_modulus_gpa": 25.762, "mean_coordination": 2.98, "mean_bond_length_angstrom": 2.747, "formation_energy_ev_per_atom": 0.064, "bulk_modulus_gpa": 19.288, "shear_modulus_gpa": 10.084, "failures": [], "structure_from_the_learned_potential": {"cubic_cell_side_angstrom": 14.494, "positions_angstrom": {"Ge": [[3.465, 10.597, 9.195], [6.314, 4.57, 0.259], [10.66, 7.173, 8.585], [0.112, 14.041, 12.202], [6.261, 4.607, 7.202], [8.229, 4.508, 3.963], [6.419, 1.218, 12.228], [12.516, 0.013, 1.661], [4.406, 7.068, 13.134], [3.325, 12.206, 5.724], [11.708, 6.312, 1.624], [10.454, 5.409, 12.185], [8.921, 12.701, 6.405], [14.467, 11.606, 9.588], [4.219, 0.897, 8.917], [13.869, 3.453, 6.555], [8.971, 12.383, 2.623], [11.406, 13.727, 10.324], [5.446, 12.566, 2.597], [12.616, 5.558, 8.971], [2.46, 9.191, 3.397], [11.118, 9.688, 8.731], [11.355, 1.736, 13.527], [13.523, 9.323, 1.142], [6.542, 1.206, 5.18], [11.266, 3.23, 2.717], [6.341, 12.369, 10.158], [2.757, 0.681, 0.967], [0.12, 8.915, 6.483], [8.396, 7.594, 14.261], [4.362, 4.577, 3.822], [2.858, 4.234, 8.026], [1.488, 6.636, 0.512], [8.671, 12.544, 0.044], [5.519, 11.081, 5.717], [7.876, 8.769, 10.576], [11.099, 9.515, 4.625], [6.382, 10.415, 11.874], [11.458, 2.293, 10.98], [4.383, 4.158, 11.145], [11.448, 10.626, 0.437], [7.822, 8.328, 6.656], [0.6, 5.655, 2.956], [8.523, 0.774, 8.815], [0.293, 1.463, 3.826]], "Te": [[8.945, 0.014, 4.205], [11.628, 12.001, 2.751], [12.95, 4.668, 11.522], [1.722, 9.511, 0.85], [1.933, 3.273, 2.694], [8.493, 13.683, 11.144], [1.1, 10.937, 4.827], [4.667, 6.622, 1.202], [6.505, 5.932, 12.158], [13.133, 2.829, 0.715], [2.147, 6.013, 12.414], [12.127, 1.127, 4.234], [0.685, 13.818, 2.33], [4.48, 14.027, 11.297], [10.319, 7.157, 5.958], [6.319, 2.92, 2.756], [4.552, 2.826, 13.678], [4.27, 2.974, 6.124], [4.004, 9.37, 11.956], [6.604, 14.315, 0.308], [3.893, 14.207, 4.126], [1.472, 1.476, 13.203], [12.293, 13.686, 13.406], [9.792, 4.932, 0.145], [4.983, 9.871, 3.325], [2.286, 6.902, 4.681], [1.201, 11.722, 12.03], [13.418, 8.311, 3.544], [10.878, 14.209, 7.711], [8.642, 10.519, 8.572], [0.606, 5.517, 7.655], [7.906, 6.679, 8.862], [10.065, 8.119, 12.069], [7.12, 10.217, 14.377], [2.248, 2.585, 9.956], [6.415, 6.356, 4.938], [8.308, 10.53, 4.444], [4.259, 6.143, 8.984], [10.124, 8.534, 1.707], [13.349, 7.193, 14.097], [1.144, 9.103, 9.049], [9.128, 3.726, 10.772], [11.677, 3.318, 7.947], [8.423, 3.0, 6.259], [9.6, 1.1, 0.889], [6.184, 2.719, 9.641], [13.957, 0.238, 9.806], [12.448, 10.786, 6.752], [6.608, 13.815, 7.401], [2.446, 12.931, 8.047], [4.866, 9.144, 7.346], [0.819, 1.29, 6.407], [4.141, 12.787, 0.226], [12.981, 4.771, 4.465], [11.999, 10.979, 10.819]]}}, "structure_relaxed_by_dft": {"cubic_cell_side_angstrom": 14.579, "positions_angstrom": {"Ge": [[3.497, 10.21, 8.895], [6.123, 4.576, 0.444], [10.885, 7.304, 8.665], [0.067, 14.034, 12.324], [6.397, 4.724, 7.119], [8.182, 4.689, 3.732], [6.508, 1.406, 12.182], [12.631, 14.48, 1.616], [4.455, 7.778, 13.378], [3.552, 12.192, 5.714], [11.374, 6.188, 1.816], [10.606, 5.352, 12.407], [8.999, 12.884, 6.477], [0.104, 11.616, 9.766], [4.212, 1.194, 9.068], [13.909, 3.435, 6.559], [8.838, 12.497, 2.629], [11.622, 13.916, 10.294], [5.482, 12.675, 2.548], [12.868, 5.653, 9.206], [2.45, 9.052, 3.393], [11.192, 9.84, 8.733], [11.299, 1.659, 13.526], [13.493, 9.099, 1.186], [6.623, 1.32, 5.222], [11.115, 2.988, 2.633], [6.563, 12.752, 10.069], [2.769, 0.637, 0.994], [0.131, 8.889, 6.557], [8.315, 7.532, 14.505], [4.301, 4.881, 3.817], [2.928, 4.382, 8.2], [1.774, 6.27, 0.558], [8.557, 12.46, 14.576], [5.562, 10.719, 5.481], [7.689, 8.2, 11.104], [11.259, 9.692, 4.664], [6.82, 10.593, 11.61], [11.629, 2.239, 11.003], [4.147, 4.465, 11.45], [11.389, 10.5, 0.532], [8.109, 8.561, 6.786], [0.46, 5.71, 3.02], [8.603, 1.088, 8.821], [0.295, 1.457, 3.781]], "Te": [[8.907, 0.152, 4.06], [11.547, 12.023, 2.769], [13.103, 4.546, 11.749], [1.635, 9.131, 0.846], [1.855, 3.337, 2.624], [8.646, 14.092, 11.156], [1.251, 10.91, 4.893], [4.518, 6.569, 1.393], [6.497, 6.184, 12.421], [13.064, 2.652, 0.694], [2.302, 6.424, 12.418], [12.25, 1.036, 4.216], [0.716, 13.831, 2.322], [4.573, 14.234, 11.318], [10.507, 7.301, 6.016], [6.264, 3.013, 2.703], [4.453, 2.867, 13.764], [4.251, 3.216, 6.183], [4.257, 9.855, 11.418], [6.592, 14.391, 0.205], [3.972, 14.294, 4.237], [1.389, 1.417, 13.351], [12.25, 13.677, 13.412], [9.572, 4.856, 0.189], [4.926, 9.879, 3.056], [2.219, 6.846, 4.883], [1.205, 11.734, 12.277], [13.482, 8.382, 3.704], [10.982, 14.356, 7.719], [8.758, 10.76, 8.498], [0.688, 5.538, 7.514], [8.204, 6.759, 8.91], [10.087, 8.033, 12.345], [6.926, 10.214, 14.285], [2.206, 2.829, 10.224], [6.402, 6.501, 4.868], [8.222, 10.618, 4.529], [4.259, 6.353, 9.243], [9.978, 8.566, 1.942], [13.182, 6.841, 14.488], [1.157, 8.97, 9.152], [9.376, 3.778, 10.764], [11.781, 3.482, 8.097], [8.511, 3.22, 6.035], [9.602, 1.023, 0.886], [6.207, 2.879, 9.723], [14.254, 0.087, 9.827], [12.663, 10.88, 6.796], [6.699, 14.142, 7.457], [3.005, 12.726, 8.208], [4.996, 8.783, 7.211], [0.881, 1.297, 6.364], [4.145, 12.859, 0.168], [12.927, 4.684, 4.447], [12.161, 11.03, 10.835]]}}, "run_times": ["melt and quench on a learned NEP in LAMMPS, and an anneal on PET-MAD-S 1.6, 6 runs (100 atoms): 1,172 to 1,862 s each on 4 vCPUs (AMD EPYC).", "r²SCAN+rVV10 relaxation in VASP, 6 runs (100 atoms): 394 to 1,189 s each on 16 vCPUs (AMD EPYC, Intel Xeon).", "a step, with no result, 4 runs: 51 to 94 s each on 16 vCPUs (AMD EPYC, Intel Xeon).", "r²SCAN+rVV10 elastic constants in VASP, 6 runs (100 atoms): 526 to 1,320 s each on 16 vCPUs (AMD EPYC, Intel Xeon).", "HSE06 levels in VASP, 4 runs (100 atoms): 149 to 230 s each on 16 vCPUs (AMD EPYC, Intel Xeon).", "r²SCAN optical spectrum in VASP, 4 runs (100 atoms): 399 to 765 s each on 16 vCPUs (AMD EPYC, Intel Xeon)."]}